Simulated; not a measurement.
{"formula": "K3WBr2Cl6", "space_group": "C2/m", "property": "Bader charges", "method": {"name": "r²SCAN+U+rVV10 (U = 3 eV on W), with Bader's analysis of the density", "program": "our DFT code", "known_error": "In our tests on over 100 crystals, our DFT code's and VASP's mean charges of an element differed by 0.01 e in the median, and by about 0.3 e at most, in perchlorates, where our DFT code's match a calculation with all the electrons."}, "notes": ["A Bader charge is not an oxidation state: in a salt it's usually smaller, and in an alloy it also counts how the atoms share the space.", "Our own script averages the atoms' charges, and gives any maximum of the density on a bond between two like atoms of a non-metal or metalloid to those atoms.", "The values leave out spin–orbit coupling.", "The remaining notes are on the crystal's structure and ground state.", "The magnetic orders were compared without spin–orbit coupling, which is strong on W, and can change which is lowest.", "r²SCAN+U+rVV10 can choose the wrong magnetic order, or give one to a crystal that really has none.", "A U can give moments to a compound with one d electron that really has none, as it does the metal SrVO₃, and VO₂, whose ions really pair."], "caution": "The crystal's structure or ground state is in some doubt; see the notes after the results.", "values": {"mean_charges_e": {"K": 0.86, "W": 2.38, "Br": -0.82, "Cl": -0.56}, "mean_basin_volumes_Å3": {"K": 22.5, "W": 11.6, "Br": 49.8, "Cl": 30.3}}, "structure": {"cell": {"a": 15.953, "b": 8.509, "c": 5.523, "beta": 91.44}, "sites": [["K", "2a", 0, 0, 0], ["K", "4f", 0.25, 0.25, 0.5], ["W", "2d", 0, 0.5, 0.5], ["Br", "4i", 0.1941, 0, 0.0915], ["Cl", "4i", 0.3826, 0, 0.7481], ["Cl", "8j", 0.0648, 0.304, 0.7348]], "relaxed_in": "r²SCAN+U+rVV10 (U = 3 eV on W)", "starting_structure": "a calculated one from the Alexandria database"}, "ground_state": {"method": "r²SCAN+U+rVV10", "program": "our DFT code", "energy_above_hull_meV_per_atom": 104, "magnetic_order": "ferromagnetic", "kind_of_order_is_decided_in_this_method": false}, "notes_on_the_results": {"notes": ["The basins leave out 4% of the cell, where the density is under 0.001 electrons per bohr³.", "The remaining notes are on the crystal's structure and ground state.", "The magnetic order is undecided, since the lowest states are too close to rank with confidence.", "The gap in r²SCAN+U+rVV10 may be too narrow, but a U on Mo or W can also open a gap in a crystal that is really a metal."]}, "run_times": {"this_property": ["Our DFT code, r²SCAN+U+rVV10 single point with Bader charges (12 atoms, 120 k-points, spin-polarised): 39 s on 16 vCPUs (Intel Xeon)."]}}